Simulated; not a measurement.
{"material": "In₀.₁₈₇₅Al₀.₃₁₂₅Ga₀.₅As/ZnSe on Ge(110)", "family": "junctions between semiconductors of different families", "design": {"substrate": "Ge", "face": "110", "first": "In0.1875Al0.3125Ga0.5As", "second": "ZnSe"}, "junction": "In₀.₁₈₇₅Al₀.₃₁₂₅Ga₀.₅As/ZnSe on Ge(110)", "substrate": "Ge", "face": "110", "method": "VASP. Each layer is strained to the substrate's lattice and relaxed in r²SCAN+rVV10. Its band edges are HSE06's, plus the shift that spin–orbit coupling gives the valence edge in r²SCAN. A superlattice of the two, relaxed in r²SCAN, lines them up. An alloy's conduction edge is the centre of its lowest unfolded valley. Its valence edge comes from the centre of its cell's three top levels, split again by the standard three-band formula, with its parents' calculated splitting under this strain and the cell's own strength of spin–orbit coupling.", "check_against_measurements": {"summary": "Against 14 measured junctions between families, the barrier for holes missed by 0.38 eV on average and by up to 0.75. Ten have germanium or its tin alloy as one side, six of them from one laboratory, and all ten steps came out too large in size. Only two join a III–V to a II–VI, and both came out about 0.2 eV too small. The other two, with silicon and copper chloride, came out 0.6 eV too small, and silicon-rich layers were left out of these rules after that was seen. Ten were measured on (001), where the offset depends on the interface's make-up, and all were calculated on (110). Barriers for electrons missed by 0.34 on average, their changes were no better than predicting none, and the gaps weren't scored.", "properties": {"barrier for holes": {"bar": "missed, with values 0.38 eV off on average against a bar of 0.34, though its error in a change is 0.17 where predicting no change has 0.49", "least_change_taken_as_resolved": "0.65 eV"}}, "failed": {"barrier for electrons": "an error in a change of 0.34 eV, against a bar of 0.17 and 0.33 for predicting no change"}}, "limits": "The atoms are at rest and the interfaces abrupt. Each layer is taken as coherent and uniform, whether or not it could be grown so. This method's gaps are mostly too small, by up to about 0.3 eV in cubic III–V compounds, 0.5 in cubic II–VI ones and 0.9 in ZnO, so it can close a narrow gap that is really open. Real interfaces between families mix and dope each other, which is left out. Against the centre of the top levels in cells of 256 atoms, in r²SCAN without spin–orbit coupling, an alloy's valence edge was mostly within 0.04 eV, but up to 0.12 too low in alloys of very unlike anions, whose highest, partly localised level lay up to 0.18 above it. The small cell also mixes the valleys, so the conduction edge can lie 0.3 eV above the cell's lowest level, and is then uncertain by about 0.1.", "definition": "A barrier is the step in energy that a carrier meets in passing from the first layer into the second, as the mean of the superlattice's two interfaces. For electrons it is the second layer's conduction edge less the first's, and for holes the first layer's valence edge less the second's.", "barriers_eV": {"HSE06": {"electrons": -0.138, "holes": 0.927}, "HSE06 with spin–orbit coupling": {"electrons": -0.138, "holes": 0.891}}, "alignment_as_calculated": "of type II, with electrons in the second layer and holes in the first, whose edges lie 1.43 eV apart, though its smaller barrier is near enough to zero for the method's error to change the type", "first_layer": {"material": "In0.1875Al0.3125Ga0.5As", "cell": "one special quasirandom structure of 32 atoms", "unstrained_a_by_Vegards_law_A": 5.737, "mean_strain_in_plane_percent": -1.52, "strain_along_growth_axis_percent": 0.91, "mean_tensile_stress_in_plane_GPa": -2.4, "mean_bond_lengths_A": {"Al–As": 2.444, "Ga–As": 2.441, "In–As": 2.583}, "band_gap_eV": {"HSE06": 1.652, "HSE06 with spin–orbit coupling": 1.565}, "HSE06_valleys_above_conduction_edge_eV": {"Γ": [0.0], "X": [0.36, 0.31, 0.13], "L": [0.48, 0.41, 0.18, 0.2], "Δ": [0.37, 0.38, 0.19]}, "splitting_of_top_two_valence_bands_from_its_parents_under_this_strain_eV": 0.103, "small_cells_own_highest_level_above_the_valence_edge_eV": 0.003, "structure_before_relaxing": {"cell_A": [[7.99, 0.0, 0.0], [0.0, 11.3, 0.0], [0.0, 0.0, 8.188]], "symbols": ["In", "As", "Ga", "As", "Al", "As", "Ga", "As", "In", "As", "Al", "As", "Ga", "As", "Ga", "As", "Al", "As", "Al", "As", "Ga", "As", "Ga", "As", "Ga", "As", "Al", "As", "Ga", "As", "In", "As"], "positions_A": [[0.0, 0.0, 1.024], [0.0, 1.412, 3.071], [1.998, 2.825, 3.071], [1.998, 4.238, 1.024], [0.0, 0.0, 5.118], [0.0, 1.412, 7.165], [1.998, 2.825, 7.165], [1.998, 4.238, 5.118], [0.0, 5.65, 1.024], [0.0, 7.062, 3.071], [1.998, 8.475, 3.071], [1.998, 9.888, 1.024], [0.0, 5.65, 5.118], [0.0, 7.062, 7.165], [1.998, 8.475, 7.165], [1.998, 9.888, 5.118], [3.995, 0.0, 1.024], [3.995, 1.412, 3.071], [5.993, 2.825, 3.071], [5.993, 4.238, 1.024], [3.995, 0.0, 5.118], [3.995, 1.412, 7.165], [5.993, 2.825, 7.165], [5.993, 4.238, 5.118], [3.995, 5.65, 1.024], [3.995, 7.062, 3.071], [5.993, 8.475, 3.071], [5.993, 9.888, 1.024], [3.995, 5.65, 5.118], [3.995, 7.062, 7.165], [5.993, 8.475, 7.165], [5.993, 9.888, 5.118]]}, "structure_after_relaxing": {"cell_A": [[7.99, 0.0, 0.0], [0.0, 11.3, 0.0], [0.0, 0.0, 8.187]], "symbols": ["In", "As", "Ga", "As", "Al", "As", "Ga", "As", "In", "As", "Al", "As", "Ga", "As", "Ga", "As", "Al", "As", "Al", "As", "Ga", "As", "Ga", "As", "Ga", "As", "Al", "As", "Ga", "As", "In", "As"], "positions_A": [[0.023, 0.041, 1.038], [0.01, 1.513, 3.169], [2.032, 2.838, 3.099], [2.079, 4.124, 1.031], [0.025, 0.042, 5.104], [-0.001, 1.487, 7.07], [2.03, 2.834, 7.129], [2.012, 4.228, 5.103], [0.008, 5.65, 1.047], [-0.003, 7.137, 3.177], [2.029, 8.477, 3.098], [2.089, 9.784, 1.018], [0.015, 5.634, 5.105], [0.09, 7.054, 7.068], [2.037, 8.477, 7.124], [2.013, 9.899, 5.113], [3.97, 0.022, 1.036], [3.983, 1.401, 3.078], [5.958, 2.839, 3.097], [5.902, 4.143, 1.021], [3.979, 0.037, 5.104], [3.994, 1.379, 7.153], [5.958, 2.838, 7.129], [5.98, 4.248, 5.114], [3.978, 5.62, 1.038], [3.993, 7.024, 3.081], [5.957, 8.479, 3.107], [5.898, 9.877, 1.127], [3.983, 5.636, 5.105], [3.911, 6.946, 7.158], [5.961, 8.501, 7.129], [5.989, 9.991, 5.015]]}}, "second_layer": {"material": "ZnSe", "cell": "four atoms", "unstrained_a_by_Vegards_law_A": 5.647, "mean_strain_in_plane_percent": 0.05, "strain_along_growth_axis_percent": -0.03, "mean_tensile_stress_in_plane_GPa": 0.1, "mean_bond_lengths_A": {"Zn–Se": 2.446}, "band_gap_eV": {"HSE06": 2.442, "HSE06 with spin–orbit coupling": 2.319}, "HSE06_valleys_above_conduction_edge_eV": {"Γ": [0.0], "L": [1.22, 1.22, 1.22, 1.22], "X": [1.38, 1.38, 1.39], "Δ": [1.51, 1.51, 1.51]}, "r2SCAN_splitting_of_top_two_valence_bands_eV": 0.002, "structure_before_relaxing": {"cell_A": [[3.995, 0.0, 0.0], [0.0, 5.65, 0.0], [0.0, 0.0, 3.992]], "symbols": ["Zn", "Se", "Zn", "Se"], "positions_A": [[0.0, 0.0, 0.998], [0.0, 1.412, 2.994], [1.998, 2.825, 2.994], [1.998, 4.238, 0.998]]}, "structure_after_relaxing": {"cell_A": [[3.995, 0.0, 0.0], [0.0, 5.65, 0.0], [0.0, 0.0, 3.992]], "symbols": ["Zn", "Se", "Zn", "Se"], "positions_A": [[0.0, 0.0, 0.998], [0.0, 1.412, 2.994], [1.998, 2.825, 2.994], [1.998, 4.238, 0.998]]}}, "superlattice_before_relaxing": {"cell_A": [[7.99, 0.0, 0.0], [0.0, 11.3, 0.0], [0.0, 0.0, 32.341]], "symbols": ["In", "As", "Ga", "As", "Al", "As", "Ga", "As", "In", "As", "Al", "As", "Ga", "As", "Ga", "As", "Al", "As", "Al", "As", "Ga", "As", "Ga", "As", "Ga", "As", "Al", "As", "Ga", "As", "In", "As", "In", "As", "Ga", "As", "Al", "As", "Ga", "As", "In", "As", "Al", "As", "Ga", "As", "Ga", "As", "Al", "As", "Al", "As", "Ga", "As", "Ga", "As", "Ga", "As", "Al", "As", "Ga", "As", "In", "As", "Zn", "Se", "Zn", "Se", "Zn", "Se", "Zn", "Se", "Zn", "Se", "Zn", "Se", "Zn", "Se", "Zn", "Se", "Zn", "Se", "Zn", "Se", "Zn", "Se", "Zn", "Se", "Zn", "Se", "Zn", "Se", "Zn", "Se", "Zn", "Se", "Zn", "Se", "Zn", "Se", "Zn", "Se", "Zn", "Se", "Zn", "Se", "Zn", "Se", "Zn", "Se", "Zn", "Se", "Zn", "Se", "Zn", "Se", "Zn", "Se", "Zn", "Se", "Zn", "Se", "Zn", "Se", "Zn", "Se", "Zn", "Se"], "positions_A": [[0.023, 0.041, 1.038], [0.01, 1.513, 3.169], [2.032, 2.838, 3.099], [2.079, 4.124, 1.031], [0.025, 0.042, 5.104], [7.99, 1.487, 7.07], [2.03, 2.834, 7.129], [2.012, 4.228, 5.103], [0.008, 5.65, 1.047], [7.987, 7.137, 3.177], [2.029, 8.477, 3.098], [2.089, 9.784, 1.018], [0.015, 5.634, 5.105], [0.09, 7.054, 7.068], [2.037, 8.477, 7.124], [2.013, 9.899, 5.113], [3.97, 0.022, 1.036], [3.983, 1.401, 3.078], [5.958, 2.839, 3.097], [5.902, 4.143, 1.021], [3.979, 0.037, 5.104], [3.994, 1.379, 7.153], [5.958, 2.838, 7.129], [5.98, 4.248, 5.114], [3.978, 5.62, 1.038], [3.993, 7.024, 3.081], [5.957, 8.479, 3.107], [5.898, 9.877, 1.127], [3.983, 5.636, 5.105], [3.911, 6.946, 7.158], [5.961, 8.501, 7.129], [5.989, 9.991, 5.015], [0.023, 0.041, 9.225], [0.01, 1.513, 11.356], [2.032, 2.838, 11.286], [2.079, 4.124, 9.218], [0.025, 0.042, 13.291], [7.99, 1.487, 15.257], [2.03, 2.834, 15.316], [2.012, 4.228, 13.29], [0.008, 5.65, 9.234], [7.987, 7.137, 11.364], [2.029, 8.477, 11.285], [2.089, 9.784, 9.204], [0.015, 5.634, 13.292], [0.09, 7.054, 15.255], [2.037, 8.477, 15.311], [2.013, 9.899, 13.3], [3.97, 0.022, 9.223], [3.983, 1.401, 11.265], [5.958, 2.839, 11.284], [5.902, 4.143, 9.208], [3.979, 0.037, 13.291], [3.994, 1.379, 15.339], [5.958, 2.838, 15.316], [5.98, 4.248, 13.301], [3.978, 5.62, 9.225], [3.993, 7.024, 11.268], [5.957, 8.479, 11.294], [5.898, 9.877, 9.314], [3.983, 5.636, 13.292], [3.911, 6.946, 15.345], [5.961, 8.501, 15.316], [5.989, 9.991, 13.202], [7.99, 0.0, 17.372], [7.99, 1.412, 19.367], [1.998, 2.825, 19.367], [1.998, 4.238, 17.372], [7.99, 0.0, 21.363], [7.99, 1.412, 23.359], [1.998, 2.825, 23.359], [1.998, 4.238, 21.363], [7.99, 0.0, 25.355], [7.99, 1.412, 27.351], [1.998, 2.825, 27.351], [1.998, 4.238, 25.355], [7.99, 0.0, 29.347], [7.99, 1.412, 31.343], [1.998, 2.825, 31.343], [1.998, 4.238, 29.347], [7.99, 5.65, 17.372], [7.99, 7.062, 19.367], [1.998, 8.475, 19.367], [1.998, 9.888, 17.372], [7.99, 5.65, 21.363], [7.99, 7.062, 23.359], [1.998, 8.475, 23.359], [1.998, 9.888, 21.363], [7.99, 5.65, 25.355], [7.99, 7.062, 27.351], [1.998, 8.475, 27.351], [1.998, 9.888, 25.355], [7.99, 5.65, 29.347], [7.99, 7.062, 31.343], [1.998, 8.475, 31.343], [1.998, 9.888, 29.347], [3.995, 0.0, 17.372], [3.995, 1.412, 19.367], [5.993, 2.825, 19.367], [5.993, 4.238, 17.372], [3.995, 0.0, 21.363], [3.995, 1.412, 23.359], [5.993, 2.825, 23.359], [5.993, 4.238, 21.363], [3.995, 0.0, 25.355], [3.995, 1.412, 27.351], [5.993, 2.825, 27.351], [5.993, 4.238, 25.355], [3.995, 0.0, 29.347], [3.995, 1.412, 31.343], [5.993, 2.825, 31.343], [5.993, 4.238, 29.347], [3.995, 5.65, 17.372], [3.995, 7.062, 19.367], [5.993, 8.475, 19.367], [5.993, 9.888, 17.372], [3.995, 5.65, 21.363], [3.995, 7.062, 23.359], [5.993, 8.475, 23.359], [5.993, 9.888, 21.363], [3.995, 5.65, 25.355], [3.995, 7.062, 27.351], [5.993, 8.475, 27.351], [5.993, 9.888, 25.355], [3.995, 5.65, 29.347], [3.995, 7.062, 31.343], [5.993, 8.475, 31.343], [5.993, 9.888, 29.347]]}, "superlattice_after_relaxing": {"cell_A": [[7.99, 0.0, 0.0], [0.0, 11.3, 0.0], [0.0, 0.0, 32.341]], "symbols": ["In", "As", "Ga", "As", "Al", "As", "Ga", "As", "In", "As", "Al", "As", "Ga", "As", "Ga", "As", "Al", "As", "Al", "As", "Ga", "As", "Ga", "As", "Ga", "As", "Al", "As", "Ga", "As", "In", "As", "In", "As", "Ga", "As", "Al", "As", "Ga", "As", "In", "As", "Al", "As", "Ga", "As", "Ga", "As", "Al", "As", "Al", "As", "Ga", "As", "Ga", "As", "Ga", "As", "Al", "As", "Ga", "As", "In", "As", "Zn", "Se", "Zn", "Se", "Zn", "Se", "Zn", "Se", "Zn", "Se", "Zn", "Se", "Zn", "Se", "Zn", "Se", "Zn", "Se", "Zn", "Se", "Zn", "Se", "Zn", "Se", "Zn", "Se", "Zn", "Se", "Zn", "Se", "Zn", "Se", "Zn", "Se", "Zn", "Se", "Zn", "Se", "Zn", "Se", "Zn", "Se", "Zn", "Se", "Zn", "Se", "Zn", "Se", "Zn", "Se", "Zn", "Se", "Zn", "Se", "Zn", "Se", "Zn", "Se", "Zn", "Se", "Zn", "Se", "Zn", "Se"], "positions_A": [[-0.0, -0.006, 1.117], [0.02, 1.58, 3.164], [2.048, 2.915, 3.095], [2.088, 4.197, 1.032], [0.037, 0.118, 5.113], [8.004, 1.549, 7.087], [2.043, 2.898, 7.146], [2.025, 4.283, 5.118], [-0.0, 5.683, 1.123], [7.997, 7.225, 3.203], [2.04, 8.561, 3.136], [2.104, 9.821, 1.055], [0.031, 5.699, 5.12], [0.106, 7.118, 7.084], [2.049, 8.544, 7.147], [2.024, 9.973, 5.147], [3.997, 0.009, 1.092], [4.005, 1.465, 3.078], [5.973, 2.914, 3.13], [5.908, 4.181, 1.054], [3.989, 0.11, 5.111], [4.01, 1.447, 7.162], [5.976, 2.904, 7.154], [5.996, 4.312, 5.146], [4.001, 5.647, 1.148], [4.004, 7.109, 3.125], [5.967, 8.565, 3.087], [5.889, 9.821, 1.014], [3.995, 5.696, 5.128], [3.926, 7.015, 7.171], [5.977, 8.571, 7.121], [6.002, 10.066, 5.006], [0.037, 0.104, 9.243], [0.022, 1.58, 11.373], [2.047, 2.904, 11.291], [2.092, 4.195, 9.228], [0.031, 0.113, 13.311], [7.997, 1.443, 15.349], [2.001, 2.826, 15.244], [2.016, 4.304, 13.291], [0.019, 5.722, 9.257], [7.999, 7.211, 11.387], [2.044, 8.541, 11.292], [2.105, 9.851, 9.221], [0.024, 5.718, 13.324], [0.102, 7.007, 15.375], [2.004, 8.474, 15.244], [2.013, 9.966, 13.298], [3.987, 0.085, 9.226], [3.996, 1.459, 11.265], [5.97, 2.902, 11.293], [5.917, 4.21, 9.226], [3.986, 0.109, 13.301], [4.002, 1.452, 15.333], [6.003, 2.832, 15.244], [5.997, 4.321, 13.3], [3.993, 5.686, 9.233], [4.006, 7.086, 11.269], [5.966, 8.547, 11.299], [5.912, 9.939, 9.315], [3.994, 5.72, 13.305], [3.916, 7.022, 15.349], [6.01, 8.498, 15.274], [6.001, 10.056, 13.213], [8.015, 0.041, 17.31], [7.994, 1.356, 19.377], [1.999, 2.749, 19.376], [2.005, 4.144, 17.358], [7.981, -0.073, 21.353], [7.973, 1.35, 23.342], [1.981, 2.761, 23.348], [1.987, 4.183, 21.354], [7.969, -0.067, 25.331], [7.97, 1.348, 27.325], [1.974, 2.76, 27.342], [1.977, 4.173, 25.345], [7.979, -0.071, 29.314], [7.989, 1.44, 31.247], [2.024, 2.83, 31.394], [1.988, 4.169, 29.337], [8.018, 5.607, 17.322], [7.986, 6.991, 19.349], [1.996, 8.402, 19.323], [2.0, 9.848, 17.324], [7.975, 5.588, 21.347], [7.971, 7.0, 23.343], [1.981, 8.409, 23.339], [1.988, 9.813, 21.329], [7.968, 5.582, 25.331], [7.97, 6.995, 27.326], [1.976, 8.41, 27.341], [1.977, 9.82, 25.339], [7.975, 5.573, 29.314], [7.988, 7.093, 31.235], [2.029, 8.473, 31.399], [1.988, 9.82, 29.34], [3.976, 0.04, 17.292], [3.988, 1.349, 19.368], [5.987, 2.752, 19.336], [5.993, 4.188, 17.332], [3.983, -0.072, 21.354], [3.976, 1.344, 23.351], [5.971, 2.76, 23.338], [5.98, 4.172, 21.334], [3.972, -0.063, 25.353], [3.974, 1.352, 27.354], [5.972, 2.76, 27.341], [5.97, 4.171, 25.339], [3.98, -0.081, 29.335], [3.993, 1.325, 31.364], [5.965, 2.832, 31.399], [5.973, 4.169, 29.339], [3.975, 5.618, 17.298], [3.992, 6.987, 19.342], [5.986, 8.4, 19.378], [5.995, 9.941, 17.474], [3.985, 5.59, 21.348], [3.977, 6.994, 23.354], [5.97, 8.407, 23.36], [5.981, 9.818, 21.369], [3.973, 5.586, 25.356], [3.975, 6.998, 27.359], [5.972, 8.408, 27.341], [5.97, 9.825, 25.349], [3.98, 5.574, 29.353], [3.993, 6.974, 31.37], [5.957, 8.471, 31.372], [5.977, 9.825, 29.328]]}, "run_times": ["r²SCAN+rVV10 relaxation of a strained layer in VASP, 2 runs (4 to 32 atoms): 89 to 1,440 s each on 16 vCPUs (AMD EPYC).", "r²SCAN and HSE06 levels of a strained layer in VASP, 2 runs (4 to 32 atoms): 162 to 1,487 s each on 16 vCPUs (AMD EPYC).", "r²SCAN levels of a strained layer, without and with spin–orbit coupling, in VASP, 2 runs (4 to 32 atoms): 37 to 785 s each on 16 vCPUs (AMD EPYC, Intel Xeon).", "r²SCAN relaxation of the superlattice in VASP (128 atoms): 2,467 s on 60 vCPUs (AMD EPYC)."]}